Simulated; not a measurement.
{"formula": "LaGaTe2", "space_group": "P2_1/m", "property": "effective masses", "method": {"name": "r²SCAN+rVV10 without spin–orbit coupling or phonons, as the bare bands' conductivity masses, averaged over each edge's carriers at 300 K", "program": "The DFT code and BoltzTraP2 26.3.1", "known_error": "In our tests against HSE06 with spin–orbit coupling, r²SCAN's mean masses were 8% off for the electrons of 12 semiconductors and 13% off for the holes of nine, which were mostly too light."}, "notes": ["A carrier's mass is the harmonic mean over directions.", "The distance to the next band is the least at one k-point, among the states within 0.1 eV of the edge.", "Spin–orbit coupling on its heavy atoms can change the masses markedly.", "Coordinates of k are in the reciprocal axes of the conventional cell.", "The remaining notes are on the crystal's structure and ground state.", "The gap in r²SCAN+rVV10 is typically 20 to 30% too narrow, by our tests."], "structure": {"cell": {"a": 6.293, "b": 4.503, "c": 8.839, "beta": 110.32}, "sites": [["La", "2e", 0.1359, 0.25, 0.2919], ["Ga", "2e", 0.2663, 0.25, 0.8125], ["Te", "2e", 0.7043, 0.25, 0.4207], ["Te", "2e", 0.7241, 0.25, 0.9306]], "relaxed_in": "r²SCAN+rVV10", "starting_structure": "a calculated one from the Alexandria database"}, "values": {"electron_mass_mₑ": 0.43, "electron_masses_by_direction_mₑ": {"along b": 0.21, "at 4° from c": 0.67, "at 4° from the normal to the bc plane": 1.9}, "electron_density_of_states_mass_mₑ": 1.0, "effective_density_of_conduction_states_at_300_K_per_cm3": 2.5e+19, "conduction_bottom_at": "near k = (0.16, 0, 0.37)", "distance_to_the_next_conduction_band_eV": 0.3, "hole_mass_mₑ": 0.33, "hole_masses_by_direction_mₑ": {"along b": 0.17, "at 4° from the normal to the ab plane": 0.48, "at 4° from a": 0.83}, "hole_density_of_states_mass_mₑ": 0.62, "effective_density_of_valence_states_at_300_K_per_cm3": 1.2e+19, "valence_top_at": "near k = (0.24, 0, −0.57)", "distance_to_the_next_valence_band_eV": 0.2}, "ground_state": {"method": "r²SCAN+rVV10", "program": "dft", "energy_above_hull_meV_per_atom": 23, "magnetic_order": "none"}, "run_times": {"this_property": ["r²SCAN+rVV10 single point with band energies, 4 runs (8 atoms, 36 k-points): from 13 s (bands at 2 k-points) to 43 s (bands at 265 k-points) on 4 vCPUs (Intel Xeon), summing to 95 s.", "r²SCAN+rVV10 single point with band energies, 2 runs (8 atoms, 36 k-points, bands at 320 k-points): 8 to 10 s each on 16 vCPUs (AMD EPYC).", "BoltzTraP2, band interpolation and Boltzmann transport (8 atoms, 4 bands, 543 irreducible k-points): 5 s on 4 vCPUs (Intel Xeon).", "Together these used 11 vCPU-minutes."]}}